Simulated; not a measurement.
{"material": "amorphous InGaZnO₄", "defect": "interstitial Zn", "method": "These results are calculated by density functional theory, in the hybrid HSE06 unless a key names another functional. The film is modelled by 6 periodic cells, with no surface, which were chosen from 8 for a low energy and a wide gap. First the learned potential PET-MAD-S 1.6 quenched them from the melt at about 60 K/ps, with springs to keep hot anions from pairing. r²SCAN then aged each by keeping whichever of over 100 local disturbances lowered it, and r²SCAN+rVV10 relaxed it to zero stress. Plain r²SCAN then relaxed its atoms once more. Each site is a random hollow of a cell. The film only relaxes about the defect, and isn't melted or annealed with it. The search can move the defect by a bond or more, and to another place at each charge. Our plane-wave PAW DFT code relaxed each charge at fixed volume and spin, first in r²SCAN (500 eV) from distorted starts and from the neighbouring charges' structures, and then in HSE06 (450 eV) from the best of those, at the k-point (¼, ¼, ¼), with Γ too for the band edges. Spin–orbit coupling and zero-point motion are left out. Charged cells have Kumagai and Oba's correction, and vertical levels that of Gake et al., both in our own code, with the film's dielectric constants from perturbation theory in r²SCAN, at Γ in one to three of its cells.", "known_error": "In our tests, mostly on vacancies, H and main-group guests in oxides and nitrides, a site's thermodynamic level in HSE06 moved by 0.05 eV in VASP at the same structures (root mean square), by 0.2 in a cell four times as large, and by 0.2 with 60% more starts, which moved a mean of six sites by 0.1. Most hardly moved, and a few by 1 eV or more. Those starts moved HSE06's vertical levels by 0.4 eV, and formation energies in both HSE06 and r²SCAN by 0.2, apart from two sites in Si₃N₄. Where we compared them, HSE06's gaps of such cells lay from about 1.5 eV under measured ones (SiO₂ and AlN) to about 1 over (Nb₂O₅), so whether a level near an edge is in a real film's gap isn't settled.", "check_against_measurements": "In HSE06, eleven vertical levels in amorphous oxides were 0.9 eV from measured absorption, photoemission and detrapping energies (root mean square), which misses our bar of 0.6, though an absorption also has the attraction that these leave out. The error in a change was 1.2 eV, against 2.1 for predicting none. HSE06's thermodynamic levels in two silicate glasses failed against redox potentials in melts: under 80% of pairs were in order, and changes were worse than predicting none. A melt compensates each charge and these cells don't, and the errors follow the defect's charge, by about 1 eV for each unit.", "definitions": "A level is the Fermi level at which two relaxed charges are equal in energy, whatever barrier lies between them. A vertical level keeps the atoms of its first charge, and has no attraction between electron and hole. Each method's edges are its own highest filled and lowest empty levels of the same cell with nothing added. They can be tail states, and they and the film's own traps can lie on the miscoordinated atoms that a fast quench leaves. U is the level at which a charge gains an electron less that at which it loses one. It is given only at sites where every carrier is on or beside the defect, so its mean needn't be the difference of the mean levels. A carrier counts as spread if under about half of it lies in a sphere of 15 atoms' volume. So small a cell can't hold a shallow, hydrogen-like state. A state with no unpaired electron is spin-restricted. Each method has its own state of each charge, which is the lowest that it found, except that one with a spread carrier has to be 0.7 eV lower to count, and one with a carrier trapped elsewhere 0.5 eV. Charges that weren't tried can be lower, as the film itself can trap further carriers. A bond is any contact within 0.45 Å of the covalent radii's sum that no third atom bridges at over 80°. Formation energies have the Fermi level at the method's own valence edge, and exchange atoms with hcp Zn. They leave out what the glass itself gained, where undoing the defect shows a gain. An atom's spin or share is that in its Voronoi cell.", "charges_tried": ["+2", "+1", "0"], "site": "6 of 6", "place_angstrom": [1.68, 9.23, 4.22], "the_host_cells_atoms_by_number_of_bonds_in_r2scan": {"Ga": {"4": 10, "5": 4, "6": 1}, "In": {"5": 8, "6": 7}, "O": {"3": 29, "4": 31}, "Zn": {"3": 1, "4": 10, "5": 4}}, "structure_before_relaxing_made_from_the_r2scan_host": {"lattice_angstrom": [[10.852, 0.009, 0.116], [0.005, 11.096, 0.023], [0.115, 0.02, 10.898]], "positions_angstrom": {"Ga1": [1.98, 8.16, 0.97], "Ga2": [5.51, 4.21, 3.62], "Ga3": [10.78, 1.68, 2.45], "Ga4": [3.16, 4.22, 8.77], "Ga5": [2.85, 0.72, 4.8], "Ga6": [7.01, 8.14, 6.9], "Ga7": [9.15, 3.21, 10.74], "Ga8": [-0.01, 5.17, 2.72], "Ga9": [3.76, 7.09, 9.47], "Ga10": [5.55, 5.18, 7.57], "Ga11": [4.86, 7.73, 2.02], "Ga12": [4.9, 6.99, 5.09], "Ga13": [1.64, 10.48, 9.37], "Ga14": [3.97, 1.52, 7.95], "Ga15": [0.06, 2.41, 5.04], "In16": [0.74, 5.44, 10.12], "In17": [9.33, 0.13, 10.84], "In18": [3.83, 9.48, 6.91], "In19": [6.89, 8.58, 10.39], "In20": [1.81, 6.89, 6.87], "In21": [9.7, 8.4, 8.48], "In22": [9.42, 7.43, 0.89], "In23": [0.25, 2.29, 8.01], "In24": [10.63, 9.72, 3.07], "In25": [7.03, 9.74, 2.78], "In26": [8.84, 0.07, 5.67], "In27": [7.78, 1.88, 2.81], "In28": [2.65, 11.22, 1.82], "In29": [6.36, 1.34, 10.68], "In30": [6.59, 5.05, 0.94], "O31": [7.24, 0.03, 4.24], "O32": [2.4, 2.44, 8.46], "O33": [6.36, 2.83, 1.26], "O34": [9.89, 6.07, 4.13], "O35": [5.69, 9.21, 1.35], "O36": [6.45, 10.56, 9.72], "O37": [4.61, 5.48, 9.2], "O38": [4.25, 0.77, 0.54], "O39": [7.52, 0.29, 1.38], "O40": [4.84, 8.38, 10.06], "O41": [3.23, 7.75, 5.34], "O42": [2.32, 6.85, 10.66], "O43": [8.4, 1.73, 9.76], "O44": [2.53, 4.11, 10.57], "O45": [-0.14, 0.96, 6.41], "O46": [4.26, 1.05, 6.19], "O47": [8.71, 8.5, 2.8], "O48": [10.74, 3.49, 9.83], "O49": [7.59, 7.55, 8.59], "O50": [2.96, 8.03, 8.11], "O51": [9.97, 6.67, 9.68], "O52": [7.92, 4.44, 10.33], "O53": [2.38, 10.36, 5.8], "O54": [7.41, 1.24, 6.77], "O55": [4.79, 6.08, 1.21], "O56": [9.07, 9.21, 10.45], "O57": [1.63, 5.49, 5.31], "O58": [1.62, 2.02, 1.53], "O59": [10.26, 9.62, 5.09], "O60": [10.41, 0.04, 1.59], "O61": [4.02, 0.57, 3.37], "O62": [1.85, 5.41, 2.53], "O63": [0.33, 8.14, 1.71], "O64": [2.05, 2.44, 4.96], "O65": [2.31, 9.88, 11.06], "O66": [9.35, 2.55, 1.52], "O67": [4.03, 3.65, 2.54], "O68": [5.84, 9.59, 6.77], "O69": [3.09, 8.12, 2.42], "O70": [3.36, 10.88, 8.65], "O71": [6.24, 2.58, 4.07], "O72": [5.53, 6.85, 6.8], "O73": [7.85, 7.39, 5.49], "O74": [10.42, 3.55, 6.54], "O75": [10.58, 7.14, 6.85], "O76": [5.79, 7.75, 3.66], "O77": [4.19, 3.95, 7.16], "O78": [1.3, 11.23, 3.43], "O79": [8.48, 9.68, 7.24], "O80": [10.24, 5.44, 1.14], "O81": [9.61, 1.44, 4.08], "O82": [7.25, 4.56, 7.67], "O83": [7.41, 6.98, 0.69], "O84": [0.5, 0.83, 9.68], "O85": [4.46, 5.23, 4.71], "O86": [0.61, 9.52, 8.22], "O87": [7.01, 5.08, 3.0], "O88": [1.76, 5.32, 8.25], "O89": [5.48, 2.07, 8.86], "O90": [0.21, 3.41, 3.37], "Zn91": [6.93, 10.81, 7.91], "Zn92": [4.45, 10.25, 10.31], "Zn93": [3.23, 5.01, 1.14], "Zn94": [7.74, 6.73, 3.68], "Zn95": [10.51, 5.32, 5.87], "Zn96": [1.59, 2.38, 10.54], "Zn97": [7.19, 2.69, 8.01], "Zn98": [9.67, 7.8, 5.23], "Zn99": [2.2, 3.36, 3.05], "Zn100": [2.99, 4.13, 5.66], "Zn101": [5.96, 1.13, 5.34], "Zn102": [0.63, 10.22, 6.4], "Zn103": [4.82, 1.91, 2.2], "Zn104": [8.26, 5.74, 8.96], "Zn105": [2.43, 6.71, 3.83], "Zn106": [1.68, 9.23, 4.22]}}, "gap_in_hse06_ev": 2.77, "gap_in_r2scan_ev": 1.54, "levels": [{"charges": "+2/+1", "above_valence_edge_in_hse06_ev": null, "below_conduction_edge_in_hse06_ev": null, "notes_on_hse06": ["Here there is no value, as a carrier is spread over the cell at charge +1."]}, {"charges": "+1/0", "above_valence_edge_in_hse06_ev": null, "below_conduction_edge_in_hse06_ev": null, "notes_on_hse06": ["Here there is no value, as a carrier is spread over the cell at charge +1 and 0."]}], "states_in_hse06": [{"charge": "+2", "unpaired_electrons": 0, "lowest_of_the_charges_tried_at_fermi_levels": "throughout the gap", "formation_energy_in_r2scan_ev": -4.65, "correction_included_in_hse06_ev": 0.81, "bonds_of_the_added_Zn": "O at 1.89, O at 1.91, O at 2.01, O at 2.09 Å", "unpaired_electrons_tried_in_either_method": [0], "starts": {"HSE06": 1, "r²SCAN": 7}, "largest_force_ev_per_angstrom": 0.03, "relaxed_positions_of_atoms_that_moved_over_0.15_angstrom": {"Ga3": [10.6, 1.82, 2.45], "Ga5": [3.14, 0.75, 4.98], "Ga6": [7.07, 8.29, 6.86], "Ga10": [5.53, 5.41, 7.54], "Ga12": [4.96, 7.15, 5.04], "In17": [9.18, 0.06, 10.95], "In18": [4.03, 9.43, 7.36], "In24": [10.43, 9.63, 2.97], "O32": [2.41, 2.58, 8.06], "O35": [5.64, 9.16, 1.18], "O40": [4.85, 8.54, 9.6], "O41": [3.09, 7.56, 5.17], "O44": [2.64, 3.95, 10.57], "O46": [4.38, 1.27, 6.24], "O47": [8.59, 8.47, 2.69], "O53": [2.68, 10.23, 5.81], "O57": [1.64, 5.15, 5.52], "O58": [1.52, 1.94, 1.71], "O63": [0.22, 8.11, 1.58], "O64": [1.98, 2.22, 4.93], "O66": [9.2, 2.68, 1.59], "O68": [5.91, 9.77, 6.76], "O72": [5.46, 7.11, 6.79], "O73": [7.8, 7.52, 5.4], "O76": [5.69, 8.02, 3.61], "O77": [4.25, 4.14, 7.17], "O78": [1.51, 10.34, 3.26], "O82": [7.21, 4.73, 7.57], "O83": [7.37, 6.94, 0.5], "O84": [0.67, 0.91, 9.72], "O85": [4.58, 5.41, 4.63], "Zn91": [7.06, 10.92, 7.98], "Zn92": [4.54, 10.23, 10.51], "Zn96": [1.53, 2.4, 10.7], "Zn97": [7.05, 2.87, 7.81], "Zn100": [2.67, 3.65, 6.18], "Zn101": [6.1, 1.15, 5.4], "Zn102": [0.79, 10.23, 6.34], "Zn105": [2.72, 5.9, 4.07], "Zn106": [2.63, 9.06, 4.09]}}, {"charge": "+1", "unpaired_electrons": 1, "carriers": "some spread over the cell", "bonds_of_the_added_Zn": "O at 1.89, O at 1.91, O at 2.01, O at 2.09 Å", "atoms_with_most_spin": [{"atom": "In23", "spin": 0.03, "from_the_added_atom_angstrom": 6.3, "bonds": "O at 2.13, O at 2.13, O at 2.14, O at 2.17, O at 2.22 Å"}], "unpaired_electrons_tried_in_either_method": [1], "starts": {"HSE06": 2, "r²SCAN": 10}, "largest_force_ev_per_angstrom": 0.016, "relaxed_positions_of_atoms_that_moved_over_0.15_angstrom": {"Ga3": [10.6, 1.83, 2.44], "Ga5": [3.14, 0.75, 4.98], "Ga6": [7.07, 8.29, 6.86], "Ga10": [5.54, 5.4, 7.54], "Ga12": [4.96, 7.15, 5.04], "In18": [4.03, 9.42, 7.36], "In24": [10.43, 9.63, 2.97], "O32": [2.41, 2.58, 8.06], "O35": [5.63, 9.17, 1.18], "O40": [4.86, 8.53, 9.59], "O41": [3.09, 7.56, 5.18], "O44": [2.65, 3.94, 10.57], "O46": [4.39, 1.27, 6.24], "O47": [8.59, 8.48, 2.69], "O53": [2.68, 10.23, 5.82], "O57": [1.63, 5.15, 5.52], "O58": [1.53, 1.95, 1.71], "O63": [0.23, 8.11, 1.58], "O64": [1.98, 2.22, 4.93], "O66": [9.2, 2.68, 1.59], "O68": [5.91, 9.76, 6.75], "O72": [5.46, 7.1, 6.79], "O76": [5.7, 8.01, 3.61], "O77": [4.24, 4.14, 7.17], "O78": [1.51, 10.34, 3.26], "O82": [7.22, 4.72, 7.57], "O83": [7.37, 6.95, 0.52], "O84": [0.65, 0.9, 9.73], "O85": [4.58, 5.42, 4.63], "Zn91": [7.06, 10.91, 7.97], "Zn92": [4.54, 10.23, 10.51], "Zn96": [1.53, 2.39, 10.7], "Zn97": [7.08, 2.86, 7.84], "Zn100": [2.66, 3.65, 6.19], "Zn101": [6.1, 1.16, 5.4], "Zn102": [0.79, 10.23, 6.34], "Zn105": [2.72, 5.9, 4.08], "Zn106": [2.62, 9.06, 4.09]}}, {"charge": "0", "unpaired_electrons": 0, "carriers": "some spread over the cell", "bonds_of_the_added_Zn": "O at 1.87, O at 1.92, O at 2.05, O at 2.09 Å", "unpaired_electrons_tried_in_either_method": [0, 2], "starts": {"HSE06": 1, "r²SCAN": 19}, "largest_force_ev_per_angstrom": 0.044, "relaxed_positions_of_atoms_that_moved_over_0.15_angstrom": {"Ga3": [10.58, 1.83, 2.44], "Ga5": [3.16, 0.89, 5.02], "In18": [3.94, 9.46, 7.25], "In24": [10.42, 9.61, 2.94], "O35": [5.57, 9.2, 1.26], "O40": [4.88, 8.45, 9.72], "O46": [4.42, 1.22, 6.32], "O47": [8.59, 8.49, 2.71], "O53": [2.64, 10.36, 5.78], "O54": [7.55, 1.26, 6.82], "O58": [1.5, 1.98, 1.66], "O60": [10.32, 0.14, 1.67], "O63": [0.22, 8.06, 1.58], "O66": [9.18, 2.69, 1.59], "O69": [3.1, 7.96, 2.45], "O78": [1.53, 10.23, 3.14], "O85": [4.37, 5.34, 4.61], "Zn92": [4.5, 10.2, 10.48], "Zn101": [6.13, 1.24, 5.45], "Zn102": [0.76, 10.24, 6.33], "Zn105": [2.57, 6.29, 3.88], "Zn106": [2.74, 9.19, 4.1]}}]}